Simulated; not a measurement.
{"formula": "LaV(PO4)2", "space_group": "C2/m", "property": "Bader charges", "method": {"name": "r²SCAN+U (U = 1 eV on V), with Bader's analysis of the density", "program": "our DFT code", "known_error": "In our tests on over 100 crystals, our DFT code's and VASP's mean charges of an element differed by 0.01 e in the median, and by about 0.3 e at most, in perchlorates, where our DFT code's match a calculation with all the electrons."}, "notes": ["A Bader charge is not an oxidation state: in a salt it's usually smaller, and in an alloy it also counts how the atoms share the space.", "Our own script averages the atoms' charges, and gives any maximum of the density on a bond between two like atoms of a non-metal or metalloid to those atoms.", "The remaining notes are on the crystal's structure and ground state.", "In our tests on oxides, the gap in r²SCAN with a U missed measured ones by 0.5 eV on average, and was about as often too wide as too narrow.", "r²SCAN+U can choose the wrong magnetic order, or give one to a crystal that really has none.", "With a U, an order of the d orbitals can distort a crystal far more than it really does."], "structure": {"cell": {"a": 8.865, "b": 5.116, "c": 6.794, "beta": 90.98}, "sites": [["La", "2a", 0, 0, 0], ["V", "2c", 0, 0, 0.5], ["P", "4i", 0.3337, 0, 0.2365], ["O", "4i", 0.1713, 0, 0.3073], ["O", "4i", 0.3324, 0, 0.0118], ["O", "8j", 0.0816, 0.2548, 0.6919]], "relaxed_in": "r²SCAN+U (U = 1 eV on V)", "starting_structure": "a calculated one from the Alexandria database"}, "values": {"mean_charges_e": {"La": 2.31, "V": 2.09, "P": 3.9, "O": -1.53}, "mean_basin_volumes_Å3": {"La": 18.2, "V": 8.0, "P": 2.7, "O": 15.0}}, "ground_state": {"method": "r²SCAN+U", "program": "our DFT code", "energy_above_hull_meV_per_atom": 44, "magnetic_order": "antiferromagnetic"}, "notes_on_the_results": {"notes": ["The remaining notes are on the crystal's structure and ground state.", "The crystal's relaxation began in space group P-3m1 with 12 atoms in the primitive cell, and didn't keep that symmetry."]}, "run_times": {"this_property": ["Our DFT code, r²SCAN+U single point with Bader charges (24 atoms, 144 k-points, spin-polarised): 48 s on 16 vCPUs (Intel Xeon)."]}}